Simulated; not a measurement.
{"material": "amorphous Ta₁O₂.₁₄N₀.₂₄ on InAs", "family": "amorphous insulators on silicon, germanium and other cubic channels", "design": {"channel": "InAs", "host": "Ta", "guest": null, "share": 0.5, "nitrogen": 0.1}, "what": "one periodic stack of amorphous Ta₁O₂.₁₄N₀.₂₄ and InAs(001), with two interfaces", "formula": "In48Ta44As40N12O104", "method": "A stack is periodic, with two abrupt interfaces on InAs(001), and has no native oxide, interlayer, hydrogen or fixed charge. Both of the channel's faces end in In. The insulator has just enough extra anions to take the electrons of the faces' cut bonds. The insulator was melted and quenched between the faces by the learned potential PET-MAD, with every mass set to 25 u, under restraints that keep the channel whole, its back bonds free of anions, the anions apart and the film unpolarised. Then r²SCAN relaxed it for up to about eight steps at one k-point, with the channel's inner planes held, and lined up the two sides by the potentials at their atoms. The insulator's edges are medians over 6 cells of the glass alone, which PET-MAD quenched and r²SCAN relaxed. They are from PBE0 with 1/ε∞ of exact exchange, in one snapshot of PET-MAD's zero-point and 300 K vibrations. The channel's edges are HSE06's at r²SCAN's lattice, with the valence edge raised as spin–orbit coupling raises r²SCAN's. The code is our DFT code, but for the channel's lattice and spin–orbit shift and the glass's ε∞, which are VASP's.", "check_against_measurements": {"summary": "This method failed its check, against internal photoemission from one group on 12 channels and photoemission from seven groups on silicon. Between channels, a change in the insulator's conduction edge over the channel's valence edge was 0.68 eV off (root mean square), where 0.5 was allowed and predicting no change gives 0.70. A change of insulator was 0.69 eV off for electrons, against 0.64, and 0.87 for holes, against 0.92. Without silica, both were about twice as far off as predicting no change. Against internal photoemission, the conduction edges of insulators other than silica lay 0.5 eV too low on silicon, on average, and 0.5 eV too high on germanium. Barriers for holes were 0.7 eV too high on average, and Al₂O₃'s and HfO₂'s on silicon 0.9 to 2.3 eV too high. Nine of the alloy channels weren't compared, SiGe among them. The channel's gap, which the barrier for electrons subtracts, is unchecked, as are the density, the permittivity and the bonds.", "properties": {}}, "caveats": ["The potential feels no long-range field, and it sets where the ions near the interface end up, and so the interface's dipole. Melting eight pairs again in r²SCAN moved their mean barriers by up to 0.7 eV, and the standard errors leave that out.", "A stack has a gap if r²SCAN gives it over 0.3 eV at its one k-point. The others are averaged in, and the mean is unsound if they are the majority.", "By our own rule, a cell is partly crystallised if its cations' strongest Bragg peak is over half a perfect crystal's. Glassy ones have 0.15 to 0.4 of it, and some lie between.", "The hybrid's gaps of these glasses can miss those of real films by about 2 eV either way. Silica's is 9.9 eV against a measured 8.9 (Afanas'ev and Stesmans, 2000)."], "this_stack": {"electron_barrier_ev": 2.232, "hole_barrier_ev": 2.319, "r2scan_gap_at_one_k_point_ev": 1.311}, "mean_of_all_stacks": {"electron_barrier_ev": 2.483, "hole_barrier_ev": 2.064, "percent_with_a_gap": 100.0}, "partly_crystallised": false, "strongest_bragg_peak_of_the_cations": 0.201, "mean_atom_of_the_channel_faces": {"bonds_to_insulator_anions": 2.5, "bonds_to_insulator_cations": 0.25, "bonds_along_the_face": 0.0, "share_with_under_four_bonds": 0.0}, "largest_force_left_ev_angstrom": 0.046, "quench_ps": 13.8, "structure_from_learned_potential": {"lattice_angstrom": [[12.219, 0.0, 0.0], [0.0, 12.219, 0.0], [0.0, 0.0, 33.254]], "sites_fractional": [["In", 0.9907, 0.9939, 0.4563], ["In", 0.2423, 0.2565, 0.4683], ["In", 0.9943, 0.4868, 0.4553], ["In", 0.2545, 0.7476, 0.4682], ["In", 0.5099, 0.0099, 0.4477], ["In", 0.7487, 0.2712, 0.4597], ["In", 0.5395, 0.5532, 0.4451], ["In", 0.7852, 0.7645, 0.4656], ["As", 0.1387, 0.3797, 0.4137], ["As", 0.3637, 0.136, 0.4149], ["As", 0.1355, 0.8743, 0.4163], ["As", 0.3728, 0.6438, 0.4108], ["As", 0.6293, 0.3855, 0.4105], ["As", 0.8753, 0.1369, 0.416], ["As", 0.6444, 0.8741, 0.414], ["As", 0.8821, 0.6302, 0.4135], ["In", 0.0069, 0.2547, 0.3685], ["In", 0.2506, 0.0013, 0.3679], ["In", 0.0067, 0.7557, 0.3681], ["In", 0.2569, 0.5067, 0.3667], ["In", 0.4982, 0.2521, 0.3681], ["In", 0.7558, 0.007, 0.3677], ["In", 0.5093, 0.7604, 0.3667], ["In", 0.7589, 0.5084, 0.366], ["As", 0.125, 0.125, 0.3215], ["As", 0.375, 0.375, 0.3215], ["As", 0.125, 0.625, 0.3215], ["As", 0.375, 0.875, 0.3215], ["As", 0.625, 0.125, 0.3215], ["As", 0.875, 0.375, 0.3215], ["As", 0.625, 0.625, 0.3215], ["As", 0.875, 0.875, 0.3215], ["In", 0.0, 0.0, 0.2756], ["In", 0.25, 0.25, 0.2756], ["In", 0.0, 0.5, 0.2756], ["In", 0.25, 0.75, 0.2756], ["In", 0.5, 0.0, 0.2756], ["In", 0.75, 0.25, 0.2756], ["In", 0.5, 0.5, 0.2756], ["In", 0.75, 0.75, 0.2756], ["As", 0.125, 0.375, 0.2296], ["As", 0.375, 0.125, 0.2296], ["As", 0.125, 0.875, 0.2296], ["As", 0.375, 0.625, 0.2296], ["As", 0.625, 0.375, 0.2296], ["As", 0.875, 0.125, 0.2296], ["As", 0.625, 0.875, 0.2296], ["As", 0.875, 0.625, 0.2296], ["In", 0.0, 0.25, 0.1837], ["In", 0.25, 0.0, 0.1837], ["In", 0.0, 0.75, 0.1837], ["In", 0.25, 0.5, 0.1837], ["In", 0.5, 0.25, 0.1837], ["In", 0.75, 0.0, 0.1837], ["In", 0.5, 0.75, 0.1837], ["In", 0.75, 0.5, 0.1837], ["As", 0.125, 0.125, 0.1378], ["As", 0.375, 0.375, 0.1378], ["As", 0.125, 0.625, 0.1378], ["As", 0.375, 0.875, 0.1378], ["As", 0.625, 0.125, 0.1378], ["As", 0.875, 0.375, 0.1378], ["As", 0.625, 0.625, 0.1378], ["As", 0.875, 0.875, 0.1378], ["In", 0.9956, 0.0032, 0.0917], ["In", 0.2482, 0.2517, 0.0917], ["In", 0.0016, 0.4998, 0.0899], ["In", 0.247, 0.7514, 0.0904], ["In", 0.4963, 0.0023, 0.0912], ["In", 0.751, 0.2523, 0.0903], ["In", 0.4966, 0.5056, 0.0916], ["In", 0.7529, 0.7488, 0.0919], ["As", 0.1253, 0.3733, 0.0429], ["As", 0.3702, 0.1276, 0.047], ["As", 0.1125, 0.8756, 0.0441], ["As", 0.3789, 0.6342, 0.0434], ["As", 0.6266, 0.3858, 0.0455], ["As", 0.8707, 0.1206, 0.0424], ["As", 0.6209, 0.8677, 0.0485], ["As", 0.8865, 0.6378, 0.0429], ["In", 0.0224, 0.2217, 0.9986], ["In", 0.2422, 0.9967, 0.0002], ["In", 0.9797, 0.7807, 0.9898], ["In", 0.2825, 0.4787, 0.0023], ["In", 0.5052, 0.254, 0.0019], ["In", 0.7273, 0.9977, 0.9982], ["In", 0.492, 0.7669, 0.9916], ["In", 0.7477, 0.5222, 0.0019], ["O", 0.9701, 0.3341, 0.5501], ["O", 0.8691, 0.9055, 0.5696], ["N", 0.9843, 0.7318, 0.5672], ["O", 0.374, 0.3055, 0.7877], ["Ta", 0.4643, 0.2082, 0.82], ["Ta", 0.6397, 0.3474, 0.8875], ["O", 0.9706, 0.8347, 0.7738], ["N", 0.1063, 0.902, 0.6049], ["Ta", 0.9886, 0.6541, 0.7532], ["O", 0.3701, 0.5131, 0.6634], ["O", 0.392, 0.2344, 0.8665], ["O", 0.4067, 0.4555, 0.8977], ["O", 0.4518, 0.9688, 0.8951], ["O", 0.994, 0.4991, 0.945], ["O", 0.9472, 0.3369, 0.8099], ["Ta", 0.256, 0.4826, 0.6264], ["O", 0.7607, 0.4225, 0.7748], ["O", 0.7972, 0.8464, 0.89], ["Ta", 0.8604, 0.976, 0.909], ["O", 0.9061, 0.8189, 0.6421], ["O", 0.7836, 0.0639, 0.9418], ["O", 0.4808, 0.2081, 0.5545], ["O", 0.4585, 0.6667, 0.9398], ["Ta", 0.7062, 0.7824, 0.933], ["O", 0.5917, 0.7234, 0.7659], ["Ta", 0.5463, 0.7755, 0.7135], ["O", 0.1481, 0.0646, 0.652], ["Ta", 0.63, 0.6286, 0.5334], ["O", 0.7485, 0.1854, 0.7893], ["O", 0.021, 0.523, 0.7256], ["Ta", 0.349, 0.5044, 0.5278], ["O", 0.4935, 0.5366, 0.5084], ["O", 0.0928, 0.1861, 0.8538], ["O", 0.8387, 0.8627, 0.9627], ["N", 0.9972, 0.2473, 0.9338], ["O", 0.2153, 0.8883, 0.9492], ["O", 0.3628, 0.0685, 0.8191], ["O", 0.1308, 0.7833, 0.5159], ["O", 0.2915, 0.1301, 0.5168], ["O", 0.7998, 0.9923, 0.7707], ["O", 0.7273, 0.5107, 0.5189], ["N", 0.3075, 0.3528, 0.5197], ["Ta", 0.8451, 0.2911, 0.7722], ["O", 0.038, 0.8326, 0.8556], ["Ta", 0.0314, 0.1936, 0.5401], ["O", 0.4464, 0.3442, 0.7097], ["O", 0.775, 0.3846, 0.5848], ["O", 0.201, 0.2084, 0.7664], ["O", 0.6338, 0.5686, 0.5877], ["O", 0.3946, 0.1375, 0.9438], ["O", 0.7822, 0.649, 0.6435], ["O", 0.6924, 0.6269, 0.8195], ["Ta", 0.3548, 0.2226, 0.7394], ["O", 0.0527, 0.2817, 0.656], ["O", 0.9613, 0.9931, 0.7076], ["Ta", 0.1357, 0.1626, 0.9135], ["O", 0.6278, 0.5018, 0.8962], ["O", 0.1172, 0.6943, 0.781], ["O", 0.2285, 0.2775, 0.914], ["Ta", 0.4841, 0.0147, 0.9506], ["O", 0.6713, 0.8856, 0.8221], ["O", 0.2683, 0.2468, 0.6862], ["N", 0.9936, 0.5429, 0.5169], ["O", 0.515, 0.0017, 0.5117], ["O", 0.6203, 0.7332, 0.8851], ["O", 0.9767, 0.739, 0.7047], ["Ta", 0.2504, 0.9651, 0.6132], ["Ta", 0.1322, 0.8856, 0.9041], ["O", 0.4583, 0.8499, 0.8239], ["O", 0.6957, 0.0532, 0.5553], ["Ta", 0.7417, 0.4935, 0.6198], ["O", 0.5759, 0.5101, 0.7418], ["O", 0.3179, 0.9052, 0.6562], ["O", 0.9421, 0.5742, 0.8021], ["O", 0.3076, 0.1198, 0.6065], ["Ta", 0.0258, 0.483, 0.8346], ["Ta", 0.8661, 0.4478, 0.5364], ["O", 0.2087, 0.0333, 0.8912], ["N", 0.6027, 0.8819, 0.9517], ["O", 0.3109, 0.899, 0.5658], ["Ta", 0.8246, 0.7318, 0.6892], ["O", 0.2689, 0.3356, 0.6103], ["O", 0.5067, 0.9527, 0.5881], ["Ta", 0.393, 0.3039, 0.9237], ["Ta", 0.4437, 0.8801, 0.5374], ["O", 0.077, 0.9965, 0.7971], ["O", 0.158, 0.5637, 0.5894], ["O", 0.2351, 0.8527, 0.8548], ["O", 0.5845, 0.0977, 0.9824], ["O", 0.1459, 0.2036, 0.5762], ["N", 0.5548, 0.2843, 0.9266], ["O", 0.14, 0.8844, 0.6948], ["O", 0.6388, 0.6695, 0.4751], ["Ta", 0.2792, 0.9163, 0.719], ["O", 0.6242, 0.4452, 0.658], ["O", 0.5312, 0.6483, 0.6859], ["O", 0.6148, 0.1395, 0.4684], ["Ta", 0.9037, 0.3682, 0.9258], ["Ta", 0.0966, 0.5975, 0.9253], ["O", 0.9103, 0.3217, 0.7206], ["O", 0.852, 0.5713, 0.5815], ["O", 0.3125, 0.0612, 0.7225], ["Ta", 0.6061, 0.1467, 0.5268], ["O", 0.7087, 0.8189, 0.7032], ["O", 0.538, 0.8947, 0.6735], ["O", 0.9665, 0.1622, 0.7723], ["O", 0.5814, 0.3116, 0.8366], ["Ta", 0.1004, 0.6323, 0.5427], ["O", 0.1351, 0.4726, 0.6614], ["O", 0.4778, 0.1543, 0.758], ["Ta", 0.3648, 0.9471, 0.8504], ["N", 0.0553, 0.7467, 0.932], ["Ta", 0.1107, 0.843, 0.8065], ["O", 0.9373, 0.0422, 0.6315], ["Ta", 0.9506, 0.9946, 0.7618], ["O", 0.6997, 0.2636, 0.5204], ["Ta", 0.9955, 0.4111, 0.684], ["O", 0.5815, 0.0939, 0.8302], ["N", 0.8127, 0.6352, 0.7362], ["O", 0.1472, 0.1177, 0.9699], ["O", 0.3627, 0.5218, 0.5824], ["O", 0.0439, 0.0255, 0.5235], ["Ta", 0.4926, 0.5812, 0.8961], ["O", 0.5195, 0.7481, 0.5444], ["O", 0.7016, 0.8257, 0.6091], ["Ta", 0.505, 0.4755, 0.6922], ["N", 0.9179, 0.8575, 0.4888], ["Ta", 0.7013, 0.5667, 0.7689], ["O", 0.8687, 0.387, 0.481], ["O", 0.811, 0.3937, 0.9685], ["O", 0.2384, 0.8803, 0.7722], ["Ta", 0.0073, 0.8717, 0.5352], ["N", 0.2389, 0.6018, 0.5075], ["O", 0.8895, 0.1429, 0.559], ["O", 0.8813, 0.4585, 0.654], ["Ta", 0.7165, 0.036, 0.8178], ["O", 0.8215, 0.0484, 0.8585], ["O", 0.1156, 0.5716, 0.8682], ["N", 0.378, 0.3583, 0.9765], ["O", 0.9325, 0.4484, 0.8751], ["Ta", 0.0902, 0.237, 0.8025], ["O", 0.3795, 0.8502, 0.4871], ["O", 0.4716, 0.6413, 0.8446], ["O", 0.403, 0.9253, 0.9847], ["Ta", 0.3246, 0.2204, 0.5571], ["Ta", 0.0293, 0.926, 0.6548], ["O", 0.7523, 0.7279, 0.54], ["O", 0.7087, 0.0512, 0.6328], ["Ta", 0.8413, 0.7356, 0.5906], ["O", 0.7022, 0.653, 0.9631], ["O", 0.1346, 0.3886, 0.8116], ["Ta", 0.5862, 0.7527, 0.829], ["O", 0.2209, 0.5674, 0.953], ["O", 0.0145, 0.9918, 0.9159], ["O", 0.0801, 0.2188, 0.4882], ["Ta", 0.1859, 0.2108, 0.643], ["Ta", 0.8268, 0.04, 0.5926], ["O", 0.7865, 0.3054, 0.8922], ["Ta", 0.6106, 0.933, 0.6271], ["O", 0.4036, 0.8184, 0.7257]]}, "structure_after_r2scan": {"lattice_angstrom": [[12.219, 0.0, 0.0], [0.0, 12.219, 0.0], [0.0, 0.0, 33.254]], "sites_fractional": [["In", 0.9854, 0.9905, 0.4556], ["In", 0.2356, 0.2505, 0.4697], ["In", 0.9874, 0.4825, 0.4568], ["In", 0.2493, 0.7425, 0.47], ["In", 0.5001, 0.0042, 0.4504], ["In", 0.7416, 0.2637, 0.4614], ["In", 0.5348, 0.5471, 0.447], ["In", 0.7716, 0.7624, 0.4594], ["As", 0.134, 0.3772, 0.4152], ["As", 0.3599, 0.1336, 0.4161], ["As", 0.1333, 0.872, 0.417], ["As", 0.3692, 0.6389, 0.4123], ["As", 0.6253, 0.3812, 0.4118], ["As", 0.8703, 0.1341, 0.4162], ["As", 0.6332, 0.8749, 0.4126], ["As", 0.8792, 0.6251, 0.4128], ["In", 0.004, 0.2526, 0.369], ["In", 0.2485, 0.9993, 0.3682], ["In", 0.0054, 0.7538, 0.3683], ["In", 0.2537, 0.5033, 0.3672], ["In", 0.4952, 0.2488, 0.3685], ["In", 0.7529, 0.0049, 0.3675], ["In", 0.503, 0.7547, 0.3666], ["In", 0.7543, 0.5033, 0.3662], ["As", 0.125, 0.125, 0.3215], ["As", 0.375, 0.375, 0.3215], ["As", 0.125, 0.625, 0.3215], ["As", 0.375, 0.875, 0.3215], ["As", 0.625, 0.125, 0.3215], ["As", 0.875, 0.375, 0.3215], ["As", 0.625, 0.625, 0.3215], ["As", 0.875, 0.875, 0.3215], ["In", 0.0, 0.0, 0.2756], ["In", 0.25, 0.25, 0.2756], ["In", 0.0, 0.5, 0.2756], ["In", 0.25, 0.75, 0.2756], ["In", 0.5, 0.0, 0.2756], ["In", 0.75, 0.25, 0.2756], ["In", 0.5, 0.5, 0.2756], ["In", 0.75, 0.75, 0.2756], ["As", 0.125, 0.375, 0.2296], ["As", 0.375, 0.125, 0.2296], ["As", 0.125, 0.875, 0.2296], ["As", 0.375, 0.625, 0.2296], ["As", 0.625, 0.375, 0.2296], ["As", 0.875, 0.125, 0.2296], ["As", 0.625, 0.875, 0.2296], ["As", 0.875, 0.625, 0.2296], ["In", 0.0, 0.25, 0.1837], ["In", 0.25, 0.0, 0.1837], ["In", 0.0, 0.75, 0.1837], ["In", 0.25, 0.5, 0.1837], ["In", 0.5, 0.25, 0.1837], ["In", 0.75, 0.0, 0.1837], ["In", 0.5, 0.75, 0.1837], ["In", 0.75, 0.5, 0.1837], ["As", 0.125, 0.125, 0.1378], ["As", 0.375, 0.375, 0.1378], ["As", 0.125, 0.625, 0.1378], ["As", 0.375, 0.875, 0.1378], ["As", 0.625, 0.125, 0.1378], ["As", 0.875, 0.375, 0.1378], ["As", 0.625, 0.625, 0.1378], ["As", 0.875, 0.875, 0.1378], ["In", 0.9979, 0.0009, 0.092], ["In", 0.252, 0.2477, 0.0912], ["In", 0.0059, 0.4946, 0.0903], ["In", 0.2489, 0.7484, 0.0905], ["In", 0.4992, 0.999, 0.0913], ["In", 0.7535, 0.2497, 0.0901], ["In", 0.499, 0.5022, 0.0913], ["In", 0.7568, 0.744, 0.0923], ["As", 0.1263, 0.3668, 0.0427], ["As", 0.3746, 0.1232, 0.0466], ["As", 0.114, 0.8706, 0.0451], ["As", 0.3793, 0.6295, 0.0436], ["As", 0.6284, 0.3809, 0.0452], ["As", 0.8721, 0.1157, 0.043], ["As", 0.6235, 0.8613, 0.0497], ["As", 0.8901, 0.6306, 0.0441], ["In", 0.0261, 0.211, 0.9995], ["In", 0.2474, 0.9866, 0.0009], ["In", 0.9807, 0.7724, 0.9919], ["In", 0.2836, 0.472, 0.0028], ["In", 0.5141, 0.2447, 0.0003], ["In", 0.7346, 0.9854, 0.9994], ["In", 0.4981, 0.7582, 0.9932], ["In", 0.7563, 0.5111, 0.0021], ["O", 0.9669, 0.325, 0.5515], ["O", 0.8653, 0.8958, 0.5709], ["N", 0.9781, 0.7266, 0.5674], ["O", 0.3716, 0.2939, 0.7897], ["Ta", 0.4665, 0.2003, 0.8213], ["Ta", 0.6387, 0.3364, 0.8896], ["O", 0.973, 0.8065, 0.7744], ["N", 0.1095, 0.8828, 0.6099], ["Ta", 0.9851, 0.6279, 0.7539], ["O", 0.3658, 0.5015, 0.6653], ["O", 0.398, 0.2209, 0.8692], ["O", 0.4179, 0.4417, 0.8994], ["O", 0.453, 0.9673, 0.8972], ["O", 0.9843, 0.4917, 0.9439], ["O", 0.9552, 0.3205, 0.8043], ["Ta", 0.2514, 0.4757, 0.6277], ["O", 0.7639, 0.3906, 0.7788], ["O", 0.8034, 0.8325, 0.8922], ["Ta", 0.8655, 0.9638, 0.9119], ["O", 0.9058, 0.8036, 0.6449], ["O", 0.7973, 0.0573, 0.9451], ["O", 0.4764, 0.1995, 0.556], ["O", 0.4652, 0.6497, 0.9435], ["Ta", 0.7057, 0.7681, 0.9313], ["O", 0.5694, 0.741, 0.7696], ["Ta", 0.5429, 0.7695, 0.7148], ["O", 0.1442, 0.0537, 0.6529], ["Ta", 0.6243, 0.6213, 0.5349], ["O", 0.7493, 0.1589, 0.7877], ["O", 0.0205, 0.4923, 0.729], ["Ta", 0.3442, 0.4963, 0.5292], ["O", 0.489, 0.5267, 0.51], ["O", 0.0919, 0.1671, 0.8558], ["O", 0.8435, 0.8571, 0.9647], ["N", 0.0019, 0.2336, 0.9351], ["O", 0.2165, 0.8767, 0.9501], ["O", 0.3617, 0.0612, 0.8206], ["O", 0.1167, 0.7735, 0.5143], ["O", 0.2881, 0.1196, 0.5173], ["O", 0.8022, 0.9613, 0.7772], ["O", 0.7236, 0.5049, 0.5203], ["N", 0.2992, 0.3447, 0.5222], ["Ta", 0.8488, 0.2614, 0.7696], ["O", 0.0382, 0.8061, 0.8579], ["Ta", 0.0252, 0.1852, 0.5411], ["O", 0.445, 0.3372, 0.713], ["O", 0.773, 0.3771, 0.5855], ["O", 0.2008, 0.1962, 0.7675], ["O", 0.6266, 0.5564, 0.5887], ["O", 0.4018, 0.1301, 0.9479], ["O", 0.7724, 0.6402, 0.6449], ["O", 0.6764, 0.6134, 0.8162], ["Ta", 0.3549, 0.2115, 0.741], ["O", 0.0515, 0.2675, 0.656], ["O", 0.9513, 0.9695, 0.7104], ["Ta", 0.1393, 0.1467, 0.9139], ["O", 0.636, 0.4899, 0.8992], ["O", 0.1108, 0.66, 0.7863], ["O", 0.2319, 0.2614, 0.9155], ["Ta", 0.4897, 0.0034, 0.9526], ["O", 0.6625, 0.8744, 0.8298], ["O", 0.2688, 0.2318, 0.6876], ["N", 0.9894, 0.5337, 0.5192], ["O", 0.5113, 0.9932, 0.5141], ["O", 0.6185, 0.712, 0.8864], ["O", 0.9779, 0.7087, 0.7053], ["Ta", 0.248, 0.9544, 0.6143], ["Ta", 0.1326, 0.8656, 0.9051], ["O", 0.4463, 0.8422, 0.8308], ["O", 0.6896, 0.0415, 0.5579], ["Ta", 0.7364, 0.4854, 0.6205], ["O", 0.5854, 0.499, 0.7431], ["O", 0.3146, 0.8978, 0.6579], ["O", 0.9263, 0.551, 0.8025], ["O", 0.3043, 0.1129, 0.6076], ["Ta", 0.0273, 0.4674, 0.8333], ["Ta", 0.861, 0.4389, 0.5374], ["O", 0.2215, 0.0197, 0.8913], ["N", 0.6067, 0.871, 0.9522], ["O", 0.3043, 0.8858, 0.5665], ["Ta", 0.8233, 0.7166, 0.6908], ["O", 0.2627, 0.3283, 0.612], ["O", 0.4969, 0.9421, 0.5911], ["Ta", 0.3946, 0.2939, 0.9256], ["Ta", 0.4385, 0.8709, 0.5391], ["O", 0.0725, 0.9677, 0.8014], ["O", 0.1535, 0.5615, 0.5912], ["O", 0.2336, 0.8362, 0.8575], ["O", 0.5918, 0.0842, 0.9846], ["O", 0.1408, 0.1915, 0.5767], ["N", 0.5588, 0.2751, 0.9309], ["O", 0.1343, 0.8732, 0.6976], ["O", 0.6334, 0.665, 0.477], ["Ta", 0.2744, 0.9039, 0.7207], ["O", 0.6203, 0.4347, 0.6592], ["O", 0.5267, 0.6367, 0.69], ["O", 0.6094, 0.1316, 0.4706], ["Ta", 0.9045, 0.3507, 0.9266], ["Ta", 0.0914, 0.5851, 0.925], ["O", 0.9032, 0.2961, 0.7175], ["O", 0.8485, 0.5643, 0.5837], ["O", 0.3105, 0.0478, 0.7264], ["Ta", 0.6022, 0.1372, 0.5287], ["O", 0.7084, 0.8017, 0.7075], ["O", 0.5426, 0.8956, 0.6777], ["O", 0.9677, 0.1367, 0.7749], ["O", 0.5811, 0.3045, 0.8379], ["Ta", 0.0946, 0.6262, 0.5442], ["O", 0.1283, 0.4614, 0.6615], ["O", 0.479, 0.1445, 0.7595], ["Ta", 0.3533, 0.9491, 0.8559], ["N", 0.0552, 0.7359, 0.9345], ["Ta", 0.1107, 0.8138, 0.8085], ["O", 0.9313, 0.0271, 0.634], ["Ta", 0.9492, 0.9674, 0.7647], ["O", 0.6982, 0.2527, 0.5227], ["Ta", 0.9906, 0.3941, 0.6835], ["O", 0.5821, 0.0864, 0.8326], ["N", 0.8126, 0.6141, 0.7366], ["O", 0.1486, 0.1041, 0.9707], ["O", 0.3582, 0.5132, 0.5836], ["O", 0.0322, 0.0142, 0.5241], ["Ta", 0.501, 0.5722, 0.898], ["O", 0.5103, 0.7368, 0.5467], ["O", 0.7036, 0.8297, 0.6141], ["Ta", 0.5039, 0.4676, 0.6937], ["N", 0.8998, 0.8542, 0.4864], ["Ta", 0.7128, 0.5351, 0.7715], ["O", 0.8641, 0.3786, 0.4826], ["O", 0.8206, 0.3759, 0.972], ["O", 0.2343, 0.8565, 0.7732], ["Ta", 0.9908, 0.8618, 0.5317], ["N", 0.2362, 0.5979, 0.5104], ["O", 0.8852, 0.1345, 0.5629], ["O", 0.875, 0.4489, 0.656], ["Ta", 0.7141, 0.0197, 0.8212], ["O", 0.8155, 0.0362, 0.8627], ["O", 0.1082, 0.5609, 0.8684], ["N", 0.3777, 0.3496, 0.9779], ["O", 0.9436, 0.4161, 0.8738], ["Ta", 0.0907, 0.2202, 0.8041], ["O", 0.3759, 0.8455, 0.4881], ["O", 0.4643, 0.631, 0.8476], ["O", 0.4074, 0.9158, 0.9871], ["Ta", 0.3201, 0.2105, 0.5573], ["Ta", 0.0259, 0.9139, 0.6566], ["O", 0.7401, 0.7213, 0.5462], ["O", 0.7026, 0.0531, 0.6346], ["Ta", 0.8371, 0.7285, 0.5928], ["O", 0.7131, 0.6447, 0.9644], ["O", 0.1394, 0.3695, 0.8164], ["Ta", 0.5688, 0.7456, 0.8287], ["O", 0.2146, 0.5503, 0.9526], ["O", 0.0215, 0.9809, 0.9143], ["O", 0.0749, 0.2069, 0.4892], ["Ta", 0.1868, 0.1992, 0.6436], ["Ta", 0.8209, 0.0302, 0.5948], ["O", 0.7839, 0.2905, 0.8952], ["Ta", 0.6058, 0.9336, 0.6293], ["O", 0.3961, 0.8054, 0.7236]]}, "definitions": "The barrier for holes is the channel's valence edge less the insulator's, and that for electrons is the insulator's conduction edge less the channel's. By our own rule, the glass's valence edge passes over one filled level for every 20 anions, which in oxides usually puts it 0.2 to 0.7 eV under the highest, and with nitrogen can put it further. Its conduction edge passes over up to as many empty levels that are spread over fewer than ten atoms.", "run_times": ["r²SCAN and HSE06 on the channel's crystal in our DFT code (8 atoms): 52 s on 16 vCPUs (AMD EPYC).", "melt, quench and vibrations of the glass with PET-MAD, 6 runs (98 atoms): 808 to 2,066 s each on 4 vCPUs (AMD EPYC, Intel Xeon).", "r²SCAN relaxation of the glass in our DFT code, 6 runs (98 atoms): 106 to 384 s each on 16 vCPUs (AMD EPYC).", "levels of the glass in our DFT code, once with HSE06 and twice with dielectric-dependent PBE0, 6 runs (98 atoms): 179 to 394 s each on 16 vCPUs (AMD EPYC).", "melt and quench of the insulator on the channel with PET-MAD, 10 runs (248 atoms): 438 to 1,393 s each on 16 vCPUs (AMD EPYC, Intel Xeon).", "r²SCAN relaxation of the stack in our DFT code, 10 runs (248 atoms): 301 to 1,187 s each on 16 vCPUs (AMD EPYC, Intel Xeon)."]}